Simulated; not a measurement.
{"formula": "Ti3NbV8", "space_group": "R3m", "property": "electric field gradients and quadrupole couplings", "method": {"name": "r²SCAN", "program": "dft", "known_error": "In our tests on 74 crystals, none a known magnet or with a U, 83 quadrupole couplings lay typically 10% from the measured ones, but small ones can be far off, and in four salts with nearly degenerate d orbitals Fe's Mössbauer splittings were mostly 1.6 to 3 times too large."}, "notes": ["The gradients are for atoms at rest. Vzz is the tensor's principal value of largest size. A coupling is the size of eQVzz/h, for the isotope's tabulated quadrupole moment Q (Stone, IAEA, INDC(NDS)-0833, 2021). A site's number counts its element's sites in the structure's order.", "The gradients are those of the magnetic state, whose order, uneven filling of the orbitals or slight distortion can give a site a gradient or an asymmetry that the structure's symmetry forbids. Where it makes a site's atoms differ, the largest is given. An NQR line leaves out the hyperfine field of that order, which would split it.", "The remaining notes are on the crystal's structure and ground state.", "r²SCAN can give a metal moments that are too large, or that the real one lacks, and can choose the wrong order."], "structure": {"cell": {"a": 4.981, "c": 25.063}, "sites": [["Ti", "3a", 0, 0, 0], ["Ti", "3a", 0, 0, 0.1255], ["Ti", "3a", 0, 0, 0.5009], ["Nb", "3a", 0, 0, 0.6256], ["V", "3a", 0, 0, 0.3138], ["V", "3a", 0, 0, 0.813], ["V", "9b", 0.1677, 0.8323, 0.396], ["V", "9b", 0.1654, 0.8346, 0.8973]], "relaxed_in": "r²SCAN", "starting_structure": "a calculated one from the Alexandria database"}, "values": {"sites": {"Ti1": {"Vzz_1e21_V_per_m2": 0.08, "asymmetry": 0.0, "isotope": "49Ti", "quadrupole_coupling_size_MHz": 0.466, "highest_NQR_line_MHz": 0.1}, "Ti2": {"Vzz_1e21_V_per_m2": 0.38, "asymmetry": 0.0, "isotope": "49Ti", "quadrupole_coupling_size_MHz": 2.25, "highest_NQR_line_MHz": 0.481}, "Ti3": {"Vzz_1e21_V_per_m2": -0.36, "asymmetry": 0.0, "isotope": "49Ti", "quadrupole_coupling_size_MHz": 2.13, "highest_NQR_line_MHz": 0.456}, "Nb": {"Vzz_1e21_V_per_m2": -2.19, "asymmetry": 0.0, "Vzz_axis": "along c (towards a neighbouring Ti)", "isotope": "93Nb", "quadrupole_coupling_size_MHz": 17.0, "highest_NQR_line_MHz": 2.83}, "V1": {"Vzz_1e21_V_per_m2": 0.85, "asymmetry": 0.0, "isotope": "51V", "quadrupole_coupling_size_MHz": 1.07, "highest_NQR_line_MHz": 0.229}, "V2": {"Vzz_1e21_V_per_m2": 1.11, "asymmetry": 0.0, "isotope": "51V", "quadrupole_coupling_size_MHz": 1.4, "highest_NQR_line_MHz": 0.3}, "V3": {"Vzz_1e21_V_per_m2": 2.52, "asymmetry": 0.7, "isotope": "51V", "quadrupole_coupling_size_MHz": 3.17, "highest_NQR_line_MHz": 0.644}, "V4": {"Vzz_1e21_V_per_m2": 2.67, "asymmetry": 0.37, "isotope": "51V", "quadrupole_coupling_size_MHz": 3.35, "highest_NQR_line_MHz": 0.708}}}, "ground_state": {"method": "r²SCAN", "program": "dft", "energy_above_hull_meV_per_atom": 90, "magnetic_order": "ferrimagnetic"}, "notes_on_the_results": {"notes": ["By Löwdin's projections, Nb's d orbitals hold 4.48 electrons, and dxy + dx²−y² − (dxz + dyz)/2 − dz² is +0.01, with z along the axis of Vzz. These counts move charge from anions to cations, so they compare only between sites with like neighbours, and to about 0.03 electron. A positive imbalance makes Vzz more positive, but uneven p orbitals, which aren't counted, often outweigh it.", "At Ti1, Ti2, Ti3, V1, V2, V3 and V4, a coarser mesh of k-points may change the gradient by up to a quarter, or by 0.04 × 10²¹ V/m² where it is small."]}, "run_times": {"this_property": ["r²SCAN single point with electric field gradients, 2 runs (12 atoms, spin-polarised): 68 s (500 k-points) and 2.2 min (1,323 k-points) on 16 vCPUs (AMD EPYC).", "r²SCAN single point (12 atoms, 512 k-points, spin-polarised): 91 s on 16 vCPUs (AMD EPYC).", "Together these used 77 vCPU-minutes."]}}